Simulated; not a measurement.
{"material": "amorphous Lu₀.₇Hf₀.₃O₁.₆₅ on 4H-SiC", "family": "amorphous insulators on GaN and silicon carbide", "design": {"channel": "4H-SiC", "host": "Lu", "guest": "Hf", "share": 0.3, "nitrogen": 0}, "what": "band alignment of amorphous Lu₀.₇Hf₀.₃O₁.₆₅ on 4H-SiC(0001)", "method": "The line-up is the mean of 10 stacks in r²SCAN, and the insulator's edges are the median of 6 vibrating cells in dielectric-dependent PBE0. All were quenched with the learned potential PET-MAD. The channel's edges are HSE06's, with spin–orbit coupling. The code is our DFT code, but for the channel's lattice and spin–orbit shift and the permittivity, which are VASP's. The interfaces are abrupt, with no interlayer. A stack has a gap if r²SCAN gives it over 0.3 eV at its one k-point. The others are averaged in, and the barriers are unsound if they are the majority. The optical permittivity is from r²SCAN in VASP.", "check_against_measurements": {"summary": "Barriers for holes were compared with 18 photoemission values from three groups, mostly of simple oxides on GaN. A change of insulator within one group's values was 0.63 eV off, against 1.03 eV for predicting no change, but among the metal oxides alone it was hardly better than predicting no change. Barriers for electrons failed the same check (1.6 eV off, no better than no change), and oxynitrides, the interface's own dipole and the other properties are unchecked.", "properties": {"barrier for holes": {"bar": "missed, with an error in a change of 0.63 eV, where 0.5 was allowed and predicting no change gives 1.03", "least_change_taken_as_resolved": "0.65 eV"}}, "failed": {"barrier for electrons": "an error in a change of 1.63 eV, against a bar of 0.50 and 1.60 for predicting no change"}}, "known_limit": "Against 12 measured cases on GaN and SiC, ten of this method's conduction edges were within about 0.8 eV, as often high as low. MgO's was about 3 eV too low, and that of an oxide of Al and Ti 1.5 eV too high. So a change in the barrier for electrons between insulators was no better than predicting none.", "caveats": ["By our own rule, a cell is partly crystallised if its cations' strongest Bragg peak is over half a perfect crystal's. Glassy ones have 0.15 to 0.4 of it, and some lie between.", "The hybrid's gaps of these glasses can miss those of real films by about 2 eV either way. Silica's is 9.9 eV against a measured 8.9 (Afanas'ev and Stesmans, 2000), and MgO's barriers on GaN are 2.3 eV for holes and 0.1 for electrons, against a measured 1.2 and 2.8 (Supardan and colleagues, 2019)."], "percent_of_stacks_with_a_gap": 100.0, "channel_gap_ev": 3.137, "values": {"electron_barrier_ev": 0.486, "hole_barrier_ev": 2.171, "insulator_gap_ev": 5.794, "density_g_cm3": 9.169, "optical_permittivity": 3.79}, "standard_errors_of_sampling": {"electron_barrier_ev": 0.109, "hole_barrier_ev": 0.113, "insulator_gap_ev": 0.046, "density_g_cm3": 0.069, "optical_permittivity": 0.021}, "partly_crystallised_but_counted_with_the_rest": {"stacks": "1 of 10", "cells_of_the_glass": "2 of 6"}, "definitions": "The barrier for holes is the channel's valence edge less the insulator's, and that for electrons is the insulator's conduction edge less the channel's. By our own rule, the glass's valence edge passes over one filled level for every 20 anions, which in oxides usually puts it 0.2 to 0.7 eV under the highest, and with nitrogen can put it further. Its conduction edge passes over up to as many empty levels that are spread over fewer than ten atoms.", "run_times": ["r²SCAN and HSE06 on the channel's crystal in our DFT code (8 atoms): 8 s on 16 vCPUs (Intel Xeon).", "melt, quench and vibrations of the glass with PET-MAD, 6 runs (98 atoms): 1,496 to 2,487 s each on 4 vCPUs (AMD EPYC, Intel Xeon).", "r²SCAN relaxation of the glass in our DFT code, 6 runs (98 atoms): 164 to 827 s each on 16 vCPUs (AMD EPYC, Intel Xeon).", "levels of the glass in our DFT code, once with HSE06 and twice with dielectric-dependent PBE0, 6 runs (98 atoms): 479 to 1,295 s each on 16 vCPUs (AMD EPYC, Intel Xeon).", "melt and quench of the insulator on the channel with PET-MAD, 10 runs (270 atoms): 1,225 to 4,466 s each on 16 vCPUs (AMD EPYC, Intel Xeon).", "r²SCAN relaxation of the stack in our DFT code, 10 runs (366 atoms): 213 to 1,420 s each on 16 vCPUs (AMD EPYC, Intel Xeon)."]}